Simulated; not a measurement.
{"material": "GaN with Sc on 33.3% of the cation sites, as a (0001) film at -1% biaxial strain", "wanted": "its permittivity, stiffness and piezoelectric constants", "series": ["GaN with n Sc on cation sites, in a cell of 48 formula units, as a film at -1% strain: the number n changes", "GaN with 16 Sc on cation sites, in a cell of 48 formula units, as a film: the strain changes", "GaN with 16 X on cation sites, in a cell of 48 formula units, as a film at -1% strain: the element X changes"], "method": "Plane-wave PAW DFT in our DFT code, at 0 K, in a neutral periodic cell of 48 formula units, Ga32Sc16N48, with a smooth cutoff centred at 570 eV (510 in HSE06). Structures were searched with the learned potential PET-MAD, and relaxed on the forces of r²SCAN+rVV10. The cations are in one fixed quasi-random arrangement. The film is a bulk cell with no surfaces, whose plane is held at this strain from the same composition's stress-free wurtzite phase (positive is tensile). Its height is free. Values in r²SCAN, PBEsol and LDA are each relaxed again in that functional, on its own lattice. Gaps are between the last filled and the first empty level on four k-points that include Γ, after a search for lower electronic states, and HSE06's are on the r²SCAN+rVV10 structures. Optical permittivities and Born charges are by perturbation theory, on k-points that our DFT code refines. The ions' harmonic response, the stiffness and the Berry phases are by finite differences on a shifted 2×2×2 k-mesh.", "definitions": "Permittivities are relative and at fixed strain, stiffnesses are at fixed field, and piezoelectric constants are the proper ones. All are those of one domain, with no part from moving walls, hopping defects or a change of phase. Axis 3 is c, from a cation to the anion that it bonds along c, and the tensors are averaged about it. d33f = e33/C33 and e31f = e31 − e33·C13/C33 are a clamped film's, kt² = e33²/(e33² + ε₀·ε33·C33), and the sound speed is the longitudinal one at open circuit. Stiffnesses are the slopes of the stress in the strained state, and C13 is that of σ3. The effective polar frequency is that at which one vibration with all the Born charges' strength would give the ions' part of the permittivity. The shifts are means along axis 3, for a field or a strain along it, and linearity is tested only there. Coordinations are Hoppe's effective ones.", "known_errors": ["Mean errors of r²SCAN+rVV10 against measurements at room temperature, with marks that were set beforehand: undoped wurtzites' stiffness, 5% on 15 values (mark 10%); undoped wurtzites' piezoelectric constants, 17% on 6 values (mark 20%); undoped wurtzites' static permittivity, 8% on 5 values (mark 15%); d33 in wurtzite alloys other than AlScN, 57% on 4 values (mark 30%), which misses; their gain in d33, 37% on 6 changes with doping (mark 50%); wurtzites' optical permittivity, 12% on 11 values (mark 10%) and 37% on 5 changes with doping (mark 50%), which misses.", "For GaN alone, the sizes were off by these amounts: static permittivity +0 to +1% (2 values); stiffness −2 to +5% (5 values); optical permittivity +1% (1 value).", "Most alloys' measured values are films' or resonators', and laboratories differ by up to about half, so that error may not all be the method's. Strained films, GaN's piezoelectric constants and hosts other than AlN, GaN and ZnO weren't checked against measurements.", "Against denser k-meshes, in three alloys, the semilocal permittivities, stiffnesses and e33 moved by 0.2% at most, and the shears' e by under 2%.", "In 8 polar cells VASP, along our DFT code's patterns of shifts, differed on average by 12.6% in the ions' part of ε33, 1.2% in e33 and 0.3% in C33.", "In 12 nitride alloys, the standard deviation between two or three quasi-random arrangements was 0 to 8% in e33, 1 to 12% in d33f and 0 to 5% in ε33."], "phases": {"wurtzite": {"static_permittivity_33": {"r²SCAN+rVV10": 12.55, "r²SCAN": 12.61, "PBEsol": 13.24, "LDA": 12.88}, "static_permittivity_11": {"r²SCAN+rVV10": 10.46, "r²SCAN": 10.53, "PBEsol": 11.07, "LDA": 10.78}, "optical_permittivity_33": {"r²SCAN+rVV10": 5.9, "r²SCAN": 5.88, "PBEsol": 6.42, "LDA": 6.33}, "optical_permittivity_11": {"r²SCAN+rVV10": 5.71, "r²SCAN": 5.7, "PBEsol": 6.19, "LDA": 6.12}, "e33_C_per_m2": {"r²SCAN+rVV10": 1.41, "r²SCAN": 1.31, "PBEsol": 1.36, "LDA": 1.47}, "e31_C_per_m2": {"r²SCAN+rVV10": -0.6, "r²SCAN": -0.56, "PBEsol": -0.58, "LDA": -0.62}, "e15_C_per_m2": {"r²SCAN+rVV10": -0.32, "r²SCAN": -0.3, "PBEsol": -0.31, "LDA": -0.34}, "d33f_pm_per_V": {"r²SCAN+rVV10": 5.44, "r²SCAN": 5.05, "PBEsol": 5.52, "LDA": 5.68}, "e31f_C_per_m2": {"r²SCAN+rVV10": -1.3, "r²SCAN": -1.2, "PBEsol": -1.27, "LDA": -1.38}, "thickness_coupling_kt2_percent": {"r²SCAN+rVV10": 6.5, "r²SCAN": 5.6, "PBEsol": 6.0, "LDA": 6.8}, "C33_GPa": {"r²SCAN+rVV10": 259, "r²SCAN": 260, "PBEsol": 247, "LDA": 258}, "C11_GPa": {"r²SCAN+rVV10": 295, "r²SCAN": 294, "PBEsol": 281, "LDA": 296}, "C12_GPa": {"r²SCAN+rVV10": 150, "r²SCAN": 146, "PBEsol": 144, "LDA": 155}, "C13_GPa": {"r²SCAN+rVV10": 129, "r²SCAN": 125, "PBEsol": 124, "LDA": 135}, "C44_GPa": {"r²SCAN+rVV10": 72, "r²SCAN": 73, "PBEsol": 68, "LDA": 70}, "sound_speed_along_c_km_per_s": {"r²SCAN+rVV10": 7.31, "r²SCAN": 7.32, "PBEsol": 7.12, "LDA": 7.22}, "gap_eV": {"r²SCAN+rVV10": 3.07, "r²SCAN": 3.07, "PBEsol": 2.62, "LDA": 2.82, "HSE06": 3.89}, "lattice_constants_A": {"r²SCAN+rVV10": [3.266, 5.245], "r²SCAN": [3.271, 5.26], "PBEsol": [3.266, 5.247], "LDA": [3.237, 5.197]}, "what_explains_them_in_r²SCAN+rVV10": {"c_over_a": 1.606, "mean_u": 0.3818, "least_and_most_buckling_of_a_column_A": [0.5, 0.68], "volume_per_cation_site_A3": 24.23, "density_g_per_cm3": 5.173, "by_element": {"Ga": {"coordination": 4.0, "bond_A": 1.952, "bader_charge_e": 1.65, "born_charge_11_33_e": [2.7, 2.8], "shift_against_N_pm_per_MV_per_cm": 0.26, "shift_against_N_pm_per_percent_of_strain": 0.74}, "Sc": {"coordination": 4.0, "bond_A": 2.068, "bader_charge_e": 1.88, "born_charge_11_33_e": [3.05, 3.25], "shift_against_N_pm_per_MV_per_cm": 0.36, "shift_against_N_pm_per_percent_of_strain": 2.05}, "N": {"coordination": 3.9, "bond_A": 1.983, "bader_charge_e": -1.73, "born_charge_11_33_e": [-2.81, -2.95]}}, "mean_stress_in_the_plane_GPa": -3.1, "effective_polar_frequency_11_33_per_cm": [550, 487], "ions'_part_of_the_permittivity_33": {"linear": 6.64, "between fields of ±1 MV/cm": 6.65}, "with_the_ions_clamped": {"e33_C_per_m2": -0.94, "C33_GPa": 371}, "ions'_part_of_e33_C_per_m2": {"linear": 2.35, "between strains of ±0.5%": 2.35}}}}, "changes": {"from": "GaN with Sc on 33.3% of the cation sites, as a (0001) film at 0% biaxial strain", "the wurtzite phase's static permittivity along c": {"r²SCAN+rVV10": -0.6, "r²SCAN": -0.58, "PBEsol": -0.65, "LDA": -0.65, "methods_agree_on_the_sign": "yes"}, "the wurtzite phase's e33, in C/m²": {"r²SCAN+rVV10": -0.34, "r²SCAN": -0.33, "PBEsol": -0.35, "LDA": -0.36, "methods_agree_on_the_sign": "yes"}, "the wurtzite phase's d33 with its plane clamped, in pm/V": {"r²SCAN+rVV10": -2.05, "r²SCAN": -1.9, "PBEsol": -2.16, "LDA": -2.22, "methods_agree_on_the_sign": "yes"}, "the wurtzite phase's thickness coupling kt², in %": {"r²SCAN+rVV10": -3.6, "r²SCAN": -3.3, "PBEsol": -3.6, "LDA": -4.0, "methods_agree_on_the_sign": "yes"}, "the wurtzite phase's C33, in GPa": {"r²SCAN+rVV10": 25, "r²SCAN": 24, "PBEsol": 25, "LDA": 26, "methods_agree_on_the_sign": "yes"}}, "r²SCAN+rVV10_structure_of_the_wurtzite_phase": {"cell_A": [[9.798, 0.0, 0.0], [0.0, 11.314, 0.0], [0.0, 0.0, 10.489]], "fractional_positions": {"Ga": "0.9986 0.0077 0.9993; 0.1668 0.2455 0.9997; 0.9982 0.1618 0.2502; 0.9949 0.0052 0.5020; 0.1571 0.2528 0.5013; 0.9959 0.1691 0.7510; 0.1646 0.4145 0.7520; 0.9948 0.6691 0.2557; 0.1594 0.9218 0.2538; 0.9937 0.4966 0.5068; 0.9964 0.6678 0.7463; 0.1613 0.9199 0.7498; 0.3329 0.1678 0.2580; 0.5052 0.4103 0.2556; 0.5079 0.2489 0.4997; 0.3371 0.4970 0.0051; 0.5014 0.7480 0.9981; 0.5074 0.9190 0.2552; 0.5091 0.7502 0.5041; 0.5036 0.9141 0.7469; 0.8325 0.2475 0.9988; 0.6693 0.1623 0.2559; 0.6722 0.9983 0.5026; 0.8327 0.2488 0.5032; 0.6723 0.1647 0.7477; 0.8325 0.4145 0.7502; 0.6620 0.4992 0.9987; 0.8360 0.9193 0.2551; 0.6746 0.5011 0.5042; 0.8309 0.7508 0.5039; 0.6720 0.6685 0.7500; 0.8377 0.9202 0.7473", "Sc": "0.1625 0.4113 0.2440; 0.9975 0.4964 0.9887; 0.1595 0.7541 0.0011; 0.1597 0.7524 0.4958; 0.3322 0.9990 0.0057; 0.5013 0.2533 0.0033; 0.3358 0.9998 0.4875; 0.3302 0.1640 0.7410; 0.5053 0.4171 0.7449; 0.3369 0.6706 0.2434; 0.3333 0.4964 0.4930; 0.3335 0.6681 0.7519; 0.6693 0.0002 0.9969; 0.8311 0.4128 0.2496; 0.8325 0.7535 0.9949; 0.6684 0.6684 0.2501", "N": "0.9976 0.0010 0.1876; 0.1653 0.2354 0.1867; 0.9956 0.1675 0.4381; 0.1521 0.4145 0.4409; 0.9994 0.0057 0.6882; 0.1531 0.2541 0.6871; 0.9992 0.1713 0.9382; 0.1776 0.4096 0.9421; 0.9964 0.5096 0.1853; 0.1567 0.7567 0.2023; 0.9861 0.6588 0.4428; 0.1524 0.9254 0.4375; 0.9988 0.4996 0.6971; 0.1575 0.7552 0.6958; 0.9973 0.6658 0.9297; 0.1574 0.9260 0.9361; 0.3352 0.0001 0.2110; 0.5020 0.2445 0.2032; 0.3314 0.1813 0.4465; 0.5158 0.4127 0.4434; 0.3333 0.9875 0.6875; 0.5106 0.2432 0.6857; 0.3299 0.1681 0.9387; 0.4985 0.4237 0.9409; 0.3428 0.4916 0.1955; 0.5049 0.7628 0.1828; 0.3427 0.6733 0.4434; 0.5159 0.9113 0.4403; 0.3248 0.4959 0.6893; 0.5117 0.7512 0.6892; 0.3352 0.6626 0.9546; 0.4993 0.9081 0.9325; 0.6700 0.0004 0.1971; 0.8333 0.2387 0.1859; 0.6705 0.1630 0.4427; 0.8330 0.4130 0.4487; 0.6698 0.9994 0.6906; 0.8334 0.2500 0.6895; 0.6721 0.1703 0.9327; 0.8200 0.4099 0.9375; 0.6588 0.4954 0.1847; 0.8403 0.7582 0.1931; 0.6699 0.6652 0.4479; 0.8356 0.9165 0.4432; 0.6796 0.5069 0.6889; 0.8344 0.7543 0.6919; 0.6601 0.6616 0.9375; 0.8436 0.9246 0.9315"}}, "run_times": ["one phase's search with PET-MAD, and its r²SCAN+rVV10 relaxations in our DFT code (96 atoms): 135 s on 4 vCPUs (AMD EPYC).", "one phase's search with PET-MAD, and its r²SCAN+rVV10 relaxations in our DFT code (96 atoms): 121 s on 8 vCPUs (AMD EPYC).", "one phase's r²SCAN+rVV10 relaxations in our DFT code as a clamped film, with starts and steps from PET-MAD (96 atoms): 127 s on 8 vCPUs (AMD EPYC).", "r²SCAN+rVV10 relaxations and responses to fields and strains, for 1 phase, in our DFT code (96 atoms): 112 s on one H200.", "the phases relaxed again in r²SCAN, in our DFT code, with steps from PET-MAD (96 atoms): 126 s on 8 vCPUs (AMD EPYC).", "r²SCAN relaxations and responses to fields and strains, for 1 phase, in our DFT code (96 atoms): 82 s on one H200.", "the phases relaxed again in PBEsol, in our DFT code, with steps from PET-MAD (96 atoms): 70 s on 8 vCPUs (AMD EPYC).", "PBEsol relaxations and responses to fields and strains, for 1 phase, in our DFT code (96 atoms): 73 s on one H200.", "the phases relaxed again in LDA, in our DFT code, with steps from PET-MAD (96 atoms): 94 s on 8 vCPUs (AMD EPYC).", "LDA relaxations and responses to fields and strains, for 1 phase, in our DFT code (96 atoms): 69 s on one H200.", "HSE06 single points in our DFT code, with a search for lower electronic states (96 atoms): 13 s on one H200."]}